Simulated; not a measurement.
{"material": "amorphous Ge₃₅As₃₁Te₃₄", "nominal_atomic_percent": {"As": 31.0, "Ge": 35.0, "Te": 34.0}, "how_its_cells_were_made": "A learned potential (a NEP) cooled 6 melts of about 100 atoms (starting temperature 1200 K) at 0.7 K/ps, under 0.3 GPa, and another, PET-MAD, annealed them. VASP, in r²SCAN+rVV10 without spin, then relaxed each glass's atoms and volume at 0 K. The melts were cooled under a load, which was chosen to bring six trial glasses near their measured densities. So fast a quench leaves more disorder than a real glass has, and the composition may really crystallise or unmix.", "cell": "Number 1 of 6. One cell's values scatter about the glass's.", "atoms_in_the_cell": {"As": 30, "Ge": 34, "Te": 33}, "structure": {"method": "A learned potential's quench, last relaxed in r²SCAN+rVV10 by our DFT code.", "cubic_cell_side_angstrom": 14.078, "positions_angstrom": {"As": [[8.92, 3.99, 7.39], [10.6, 9.63, 0.58], [10.19, 0.55, 6.08], [1.38, 8.15, 14.06], [8.05, 1.9, 6.42], [4.55, 14.0, 3.18], [0.94, 6.43, 2.85], [1.48, 13.34, 13.04], [5.23, 8.95, 5.42], [8.43, 0.49, 2.5], [8.57, 12.52, 0.19], [11.94, 13.71, 11.53], [12.06, 2.06, 6.57], [5.1, 10.48, 7.36], [9.29, 0.11, 8.72], [13.46, 4.51, 0.3], [13.04, 4.99, 2.74], [8.73, 7.58, 9.16], [10.88, 12.53, 9.62], [11.83, 7.66, 1.38], [14.03, 8.57, 2.0], [12.24, 11.41, 0.95], [10.31, 5.53, 12.25], [11.12, 7.47, 8.7], [4.36, 8.85, 9.04], [13.54, 7.29, 11.48], [1.56, 5.68, 0.5], [4.21, 5.86, 2.08], [11.63, 11.91, 3.33], [2.92, 7.98, 5.43]], "Ge": [[11.02, 6.59, 6.38], [8.94, 7.89, 5.61], [2.82, 3.5, 9.5], [9.16, 7.54, 11.52], [6.71, 5.69, 2.74], [4.11, 6.59, 12.1], [11.9, 5.73, 10.33], [13.31, 10.21, 5.93], [6.38, 1.91, 0.8], [10.82, 4.13, 5.88], [10.82, 0.2, 3.43], [9.44, 10.94, 3.96], [3.04, 11.82, 6.82], [0.27, 3.06, 3.5], [4.79, 8.93, 12.84], [4.79, 4.97, 13.9], [5.17, 12.1, 10.89], [3.37, 1.89, 6.43], [10.9, 13.05, 13.72], [1.64, 6.1, 11.27], [7.62, 0.27, 10.66], [1.32, 12.25, 8.91], [12.31, 6.43, 13.41], [9.91, 2.53, 9.16], [2.35, 8.13, 7.84], [14.0, 1.31, 13.52], [4.28, 13.72, 5.61], [2.14, 13.81, 2.74], [8.29, 10.7, 12.54], [5.35, 3.28, 10.08], [7.17, 0.15, 13.14], [7.97, 2.39, 4.03], [12.9, 1.31, 4.38], [7.61, 12.62, 3.79]], "Te": [[7.43, 4.5, 0.26], [1.12, 3.54, 11.63], [9.61, 10.31, 6.51], [13.21, 7.54, 5.31], [1.65, 2.02, 1.47], [7.33, 10.81, 10.1], [1.37, 5.8, 8.58], [9.83, 4.12, 3.45], [1.6, 1.53, 8.31], [1.89, 10.35, 4.81], [4.33, 2.48, 13.2], [5.43, 11.55, 2.84], [6.81, 13.1, 6.22], [10.75, 9.74, 11.98], [8.09, 2.86, 11.04], [12.79, 13.09, 7.92], [5.57, 3.31, 3.5], [5.84, 5.93, 10.32], [0.8, 13.73, 5.0], [0.3, 9.69, 8.43], [5.17, 3.6, 7.3], [8.61, 8.61, 3.09], [1.69, 11.86, 1.11], [6.58, 6.9, 6.37], [3.07, 10.52, 10.63], [12.32, 3.07, 10.17], [2.2, 3.89, 5.04], [5.16, 0.18, 9.49], [7.45, 8.28, 13.48], [13.81, 11.86, 11.77], [11.57, 1.22, 0.83], [5.13, 12.55, 13.43], [3.78, 8.4, 1.32]]}}, "density": {"method": "The volume that VASP's r²SCAN+rVV10 gave after the learned potential's quench.", "known_error": "It was about 4% under the measured density in 32 chalcogenide glasses and films.", "g_per_cm3": 5.31}, "thermal_conductivity": {"method": "Calculated by the harmonic theory of Allen and Feldman, in r²SCAN+rVV10 without spin, by our plane-wave PAW DFT code. That relaxed the cell's atoms again at its volume, to 0.003 eV/Å, and found its force constants by perturbation theory, at 300 eV and Γ. They were interpolated to 4×4×4 wavevectors. The long-ranged forces of the Born charges are left out in this cell, and the levels there are smeared by 0.05 eV. A mode's diffusivity sums its couplings to the others by the heat flux, and we gave that sum's delta function a Gaussian's standard deviation of 0.41 meV, which is four spacings of the lower half of the modes. The modes have Bose–Einstein statistics, and the structure is frozen at every temperature. Anharmonicity, the long free paths of sound waves, any electrons' heat and a film's interfaces are left out.", "known_error": "It usually reads low, and it failed its check on changes. For about 35 chalcogenide glasses and films at room temperature, it gave a median of about 0.75 of the measured value, and 0.6 to 1.15 for eight in ten. Most bulk selenides read about 0.7, as did Ge₂Sb₂Te₅, the best-measured film, while one laboratory's films and two Te-rich glasses mostly read high. It followed the changes among bulk Ge–Ga–Se glasses, but among like tellurides it did worse than assuming none. Other temperatures are unchecked, and many such glasses soften or crystallise below 600 K.", "at_300_k_w_per_m_k": 0.163, "along_x_y_and_z_at_300_k_w_per_m_k": [0.179, 0.147, 0.164], "by_temperature_w_per_m_k": {"100 K": 0.149, "150 K": 0.157, "200 K": 0.161, "250 K": 0.162, "300 K": 0.163, "400 K": 0.164, "500 K": 0.165, "600 K": 0.165}, "notes_on_the_results": {"cautions": ["Its response to a field was very uneven, or off by over 10% by the program's estimate, so it was run again without the field."]}}, "run_times": ["r²SCAN+rVV10 relaxation, perturbation theory with a field and Allen–Feldman sums in our DFT code (97 atoms): 1,080 s on 16 vCPUs (AMD EPYC).", "r²SCAN+rVV10 relaxation, perturbation theory and Allen–Feldman sums in our DFT code (97 atoms): 741 s on 16 vCPUs (AMD EPYC)."]}